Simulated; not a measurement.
{"formula": "C10H20O7", "space_group": "P-1", "property": "refractive index and optical absorption", "method": {"name": "r²SCAN+rVV10 by independent particles, moved to HSE06's gap, without excitons, local fields, phonons or spin–orbit coupling", "program": "dft", "known_error": "In our tests on three crystals of molecules or rare-gas atoms the refractive index was 6 to 9% too high, partly because their relaxed cells are denser than the measured ones."}, "notes": ["The onsets rest on HSE06's gap, which is too narrow in such crystals, and leave out excitons, which lower a real edge and so take back much of that error, or reverse it. In our two tests, that gap lay 0.3 and 0.4 eV above the measured edge of absorption.", "The remaining notes are on the crystal's structure and ground state.", "In a crystal of molecules, the gap in r²SCAN+rVV10 was typically 35 to 45% narrower than by G₀W₀ in our tests."], "structure": {"cell": {"a": 6.463, "b": 8.888, "c": 10.468, "alpha": 72.44, "beta": 81.74, "gamma": 69.1}, "sites": [["C", "2i", 0.0317, 0.204, 0.0127], ["C", "2i", 0.0528, 0.0191, 0.0531], ["C", "2i", 0.1848, 0.2957, 0.4476], ["C", "2i", 0.1866, 0.1176, 0.4729], ["C", "2i", 0.2091, 0.6813, 0.0087], ["C", "2i", 0.293, 0.9051, 0.0716], ["C", "2i", 0.3181, 0.7203, 0.1096], ["C", "2i", 0.3533, 0.3058, 0.5311], ["C", "2i", 0.4163, 0.8178, 0.4839], ["C", "2i", 0.4177, 0.9963, 0.4543], ["H", "2i", 0.0193, 0.3742, 0.4743], ["H", "2i", 0.0396, 0.5909, 0.7482], ["H", "2i", 0.1007, 0.2293, 0.0906], ["H", "2i", 0.0758, 0.1157, 0.4041], ["H", "2i", 0.0874, 0.7495, 0.253], ["H", "2i", 0.1307, 0.2318, 0.9203], ["H", "2i", 0.1226, 0.076, 0.5749], ["H", "2i", 0.1928, 0.9228, 0.8162], ["H", "2i", 0.217, 0.5501, 0.0454], ["H", "2i", 0.2385, 0.4707, 0.2866], ["H", "2i", 0.2513, 0.4446, 0.7326], ["H", "2i", 0.3049, 0.6434, 0.8322], ["H", "2i", 0.3208, 0.1599, 0.7093], ["H", "2i", 0.3065, 0.8139, 0.4155], ["H", "2i", 0.3619, 0.9313, 0.1488], ["H", "2i", 0.3506, 0.7783, 0.586], ["H", "2i", 0.3886, 0.9327, 0.978], ["H", "2i", 0.3598, 0.4335, 0.4985], ["H", "2i", 0.4396, 0.1617, 0.2807], ["H", "2i", 0.4935, 0.6453, 0.1097], ["O", "2i", 0.0619, 0.0209, 0.8192], ["O", "2i", 0.2005, 0.5517, 0.755], ["O", "2i", 0.2311, 0.6661, 0.2434], ["O", "2i", 0.2336, 0.3551, 0.3071], ["O", "2i", 0.2717, 0.2803, 0.6681], ["O", "2i", 0.3416, 0.7033, 0.8866], ["O", "2i", 0.4966, 0.0403, 0.3165]], "relaxed_in": "r²SCAN+rVV10", "starting_structure": "a measured one from the Crystallography Open Database"}, "values": {"refractive_index_at_long_wavelengths": 1.6, "electronic_permittivity": 2.55, "refractive_index_at_589_nm": 1.61, "refractive_index_at_589_nm_by_polarisation": {"at 22° from a": 1.59, "at 26° from b": 1.61, "at 32° from c": 1.62}, "birefringence_at_long_wavelengths": 0.033, "birefringence_at_589_nm": 0.033, "abbe_number": 78, "onset_of_direct_absorption_at_1_per_μm_eV": 7.2, "onset_above_band_gap_eV": 0.37, "onset_of_direct_absorption_at_10_per_μm_eV": 8.23, "direct_absorption_at_589_nm_per_μm": 0, "efficiency_of_an_ideal_solar_cell_0.5_μm_thick_by_direct_absorption_percent": 0.0}, "ground_state": {"method": "r²SCAN+rVV10", "program": "dft", "energy_above_hull_meV_per_atom": 135, "magnetic_order": "none"}, "notes_on_the_results": {"notes": ["Every transition is moved up by 1.20 eV, which makes the least direct gap 6.87 eV, as in HSE06. The band gap in HSE06 is 6.83 eV, and without phonons nothing is absorbed between the two.", "The transition across r²SCAN+rVV10's least direct gap, at Γ, is forbidden or nearly so: its Kane energy 2|p|²/m is under 0.01 eV. The first transition at that point whose mean Kane energy is 1 eV or more lies 1.50 eV higher.", "Direct absorption that is under 1 per μm, but can still matter in a thick piece, begins at the least direct gap of 6.87 eV.", "Some polarisation reaches 1 per μm at 7.14 eV, and at 7.51 eV all of them do, a spread of 0.38 eV. The first polarisation lies at 29° from c and the last at 48° from c, 71° apart.", "The remaining notes are on the crystal's structure and ground state.", "Its volume ends 7% smaller than in the measured structure from which it began. The calculation leaves out thermal and zero-point expansion."]}, "run_times": {"this_property": ["HSE06 single point with band energies (74 atoms, 12 k-points, bands at 7 k-points): 26 s on 16 vCPUs (Intel Xeon).", "r²SCAN+rVV10 single point with independent-particle optics (74 atoms, 40 k-points, 260 bands, k·p interpolation between the k-points): 70 s on 16 vCPUs (Intel Xeon).", "r²SCAN+rVV10 single point with independent-particle optics (74 atoms, 40 k-points, 1 k-point for the optics, 114 empty bands): 58 s on 16 vCPUs (Intel Xeon).", "Together these used 41 vCPU-minutes."]}}